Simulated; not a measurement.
{"material": "amorphous Hf₀.₅Si₀.₅O₁.₇₁N₀.₁₉ on 4H-SiC", "family": "amorphous insulators on GaN and silicon carbide", "design": {"channel": "4H-SiC", "host": "Hf", "guest": "Si", "share": 0.5, "nitrogen": 0.1}, "what": "one cell of amorphous Hf₀.₅Si₀.₅O₁.₇₁N₀.₁₉", "formula": "Hf19N8O64Si19", "method": "Quenched from the melt with the learned potential PET-MAD, which also gave the vibrations, and relaxed with its cell in r²SCAN (our DFT code). The gap with vibrations is from one snapshot, so its difference from the gap at rest is noisy. A gap is at Γ. It passes over one filled level for every 20 anions, and up to as many empty ones that are spread over fewer than ten atoms. The optical permittivity is from r²SCAN in VASP.", "check_against_measurements": {"summary": "Barriers for holes were compared with 18 photoemission values from three groups, mostly of simple oxides on GaN. A change of insulator within one group's values was 0.63 eV off, against 1.03 eV for predicting no change, but among the metal oxides alone it was hardly better than predicting no change. Barriers for electrons failed the same check (1.6 eV off, no better than no change), and oxynitrides, the interface's own dipole and the other properties are unchecked.", "properties": {"barrier for holes": {"bar": "missed, with an error in a change of 0.63 eV, where 0.5 was allowed and predicting no change gives 1.03", "least_change_taken_as_resolved": "0.65 eV"}}, "failed": {"barrier for electrons": "an error in a change of 1.63 eV, against a bar of 0.50 and 1.60 for predicting no change"}}, "known_limit": "Against 12 measured cases on GaN and SiC, ten of this method's conduction edges were within about 0.8 eV, as often high as low. MgO's was about 3 eV too low, and that of an oxide of Al and Ti 1.5 eV too high. So a change in the barrier for electrons between insulators was no better than predicting none.", "caveats": ["By our own rule, a cell is partly crystallised if its cations' strongest Bragg peak is over half a perfect crystal's. Glassy ones have 0.15 to 0.4 of it, and some lie between.", "The hybrid's gaps of these glasses can miss those of real films by about 2 eV either way. Silica's is 9.9 eV against a measured 8.9 (Afanas'ev and Stesmans, 2000), and MgO's barriers on GaN are 2.3 eV for holes and 0.1 for electrons, against a measured 1.2 and 2.8 (Supardan and colleagues, 2019)."], "quench_ps": 13.8, "partly_crystallised": false, "density_g_cm3": 5.548, "optical_permittivity_zz": 3.21, "gap_ev": {"r2scan": 4.535, "hse06": 5.564, "dielectric_dependent_pbe0": 6.902, "dielectric_dependent_pbe0_with_vibrations": 6.974}, "cations": {"Hf": {"anions_around": 6.211, "median_bond_angstrom": 2.125}, "Si": {"anions_around": 4.053, "median_bond_angstrom": 1.646}}, "largest_force_left_ev_angstrom": 0.024, "structure_from_learned_potential": {"lattice_angstrom": [[11.497, 0.0, 0.0], [0.0, 11.497, 0.0], [0.0, 0.0, 11.497]], "sites_fractional": [["Hf", 0.4022, 0.7045, 0.3414], ["O", 0.3217, 0.4119, 0.952], ["O", 0.1892, 0.4598, 0.7162], ["Hf", 0.9224, 0.0058, 0.0342], ["O", 0.2237, 0.1008, 0.3812], ["O", 0.4767, 0.181, 0.0897], ["O", 0.2228, 0.0195, 0.819], ["Si", 0.5762, 0.7903, 0.5111], ["O", 0.6486, 0.0497, 0.7398], ["O", 0.8365, 0.2983, 0.0673], ["O", 0.2575, 0.6947, 0.2433], ["O", 0.8744, 0.6845, 0.3018], ["O", 0.4738, 0.7491, 0.1792], ["O", 0.6609, 0.2022, 0.9262], ["Si", 0.1217, 0.1566, 0.2972], ["Hf", 0.3656, 0.0082, 0.4405], ["O", 0.9661, 0.5356, 0.719], ["O", 0.6873, 0.5688, 0.7924], ["Hf", 0.095, 0.5478, 0.5916], ["Si", 0.4986, 0.2819, 0.534], ["O", 0.7717, 0.452, 0.6033], ["Hf", 0.4783, 0.3504, 0.0061], ["Si", 0.7522, 0.307, 0.9558], ["O", 0.9558, 0.4474, 0.4724], ["Si", 0.6046, 0.7928, 0.2226], ["O", 0.0542, 0.3664, 0.9431], ["O", 0.503, 0.5433, 0.0365], ["O", 0.695, 0.7238, 0.1355], ["O", 0.8269, 0.0588, 0.8979], ["Si", 0.8416, 0.786, 0.8812], ["Si", 0.2752, 0.0596, 0.694], ["O", 0.4993, 0.355, 0.8309], ["O", 0.3256, 0.3149, 0.3401], ["O", 0.0807, 0.6153, 0.3938], ["Hf", 0.0771, 0.4402, 0.3411], ["Hf", 0.8955, 0.7059, 0.1308], ["N", 0.6724, 0.7307, 0.6042], ["Si", 0.6986, 0.2793, 0.3625], ["O", 0.5376, 0.935, 0.5508], ["N", 0.6485, 0.1546, 0.3009], ["O", 0.0504, 0.6377, 0.139], ["Si", 0.2088, 0.071, 0.9505], ["Hf", 0.357, 0.4499, 0.7615], ["O", 0.7985, 0.272, 0.4608], ["O", 0.1572, 0.2149, 0.1751], ["Hf", 0.2474, 0.2657, 0.5002], ["Hf", 0.4534, 0.0073, 0.0899], ["Si", 0.1895, 0.6152, 0.1526], ["Si", 0.5333, 0.9848, 0.6876], ["O", 0.3855, 0.3511, 0.5895], ["Hf", 0.6497, 0.3974, 0.7309], ["N", 0.5802, 0.7775, 0.366], ["O", 0.809, 0.5283, 0.1148], ["Si", 0.8692, 0.3627, 0.5436], ["Si", 0.968, 0.705, 0.403], ["Hf", 0.9732, 0.3811, 0.7912], ["O", 0.2248, 0.185, 0.6529], ["Si", 0.7214, 0.0372, 0.2473], ["O", 0.2932, 0.003, 0.0408], ["N", 0.2533, 0.9666, 0.5829], ["O", 0.9514, 0.2985, 0.639], ["O", 0.4436, 0.3731, 0.1824], ["O", 0.5694, 0.3305, 0.4109], ["O", 0.5108, 0.504, 0.6695], ["O", 0.9658, 0.3984, 0.2194], ["O", 0.6026, 0.2694, 0.625], ["N", 0.4293, 0.1681, 0.4713], ["O", 0.6537, 0.4029, 0.0013], ["O", 0.3064, 0.8423, 0.3979], ["O", 0.4205, 0.065, 0.71], ["O", 0.1865, 0.4334, 0.4875], ["O", 0.7396, 0.3724, 0.265], ["Si", 0.9476, 0.9392, 0.3118], ["O", 0.9373, 0.8796, 0.1806], ["O", 0.4561, 0.7192, 0.5483], ["Si", 0.5765, 0.8562, 0.9027], ["O", 0.8814, 0.7629, 0.7527], ["O", 0.5748, 0.7081, 0.9028], ["O", 0.9271, 0.6687, 0.5334], ["O", 0.587, 0.0006, 0.9488], ["O", 0.0751, 0.0628, 0.9926], ["O", 0.7203, 0.8579, 0.8878], ["O", 0.8109, 0.975, 0.341], ["O", 0.828, 0.6654, 0.9556], ["O", 0.2448, 0.6418, 0.0259], ["O", 0.1742, 0.6975, 0.6037], ["O", 0.4569, 0.8515, 0.9874], ["O", 0.5223, 0.8642, 0.7664], ["Hf", 0.8124, 0.6361, 0.6574], ["Hf", 0.471, 0.2095, 0.2814], ["O", 0.3849, 0.6181, 0.8181], ["N", 0.214, 0.4683, 0.1959], ["O", 0.02, 0.0594, 0.2838], ["N", 0.8046, 0.3557, 0.8314], ["Hf", 0.1827, 0.3329, 0.0432], ["O", 0.9331, 0.8435, 0.9713], ["Hf", 0.1718, 0.8342, 0.5064], ["Hf", 0.6765, 0.5822, 0.9967], ["Si", 0.3441, 0.4348, 0.2655], ["Hf", 0.5383, 0.6655, 0.7146], ["N", 0.0155, 0.8485, 0.4074], ["O", 0.7987, 0.0703, 0.1362], ["O", 0.6235, 0.9366, 0.195], ["O", 0.4017, 0.5341, 0.3436], ["Hf", 0.4053, 0.6758, 0.9879], ["O", 0.2507, 0.2046, 0.9503], ["O", 0.0901, 0.2633, 0.3873], ["Si", 0.6898, 0.0729, 0.875], ["Si", 0.8379, 0.4, 0.1678], ["O", 0.421, 0.0391, 0.2632]]}, "structure_after_r2scan": {"lattice_angstrom": [[11.393, 0.112, -0.12], [0.112, 11.702, -0.017], [-0.12, -0.017, 11.363]], "sites_fractional": [["Hf", 0.405, 0.7027, 0.3427], ["O", 0.3228, 0.4063, 0.9529], ["O", 0.1832, 0.4537, 0.7225], ["Hf", 0.9209, 0.9991, 0.0352], ["O", 0.2241, 0.1081, 0.3804], ["O", 0.4765, 0.1852, 0.0864], ["O", 0.2132, 0.0184, 0.8142], ["Si", 0.5753, 0.7908, 0.5117], ["O", 0.6465, 0.0458, 0.7344], ["O", 0.8364, 0.2957, 0.0694], ["O", 0.2555, 0.6923, 0.2473], ["O", 0.8732, 0.6887, 0.3043], ["O", 0.4748, 0.743, 0.1778], ["O", 0.6666, 0.203, 0.9178], ["Si", 0.1165, 0.1601, 0.2972], ["Hf", 0.3644, 0.009, 0.436], ["O", 0.9661, 0.5375, 0.7209], ["O", 0.6867, 0.5682, 0.793], ["Hf", 0.0948, 0.5506, 0.5925], ["Si", 0.5001, 0.2764, 0.5371], ["O", 0.7701, 0.4531, 0.6014], ["Hf", 0.4831, 0.3531, 0.0073], ["Si", 0.759, 0.3052, 0.9501], ["O", 0.9527, 0.4545, 0.4696], ["Si", 0.6052, 0.7935, 0.222], ["O", 0.0508, 0.3795, 0.9536], ["O", 0.5066, 0.5441, 0.0363], ["O", 0.6979, 0.7293, 0.1345], ["O", 0.8269, 0.0504, 0.8942], ["Si", 0.8419, 0.7824, 0.8834], ["Si", 0.2701, 0.0573, 0.6913], ["O", 0.4995, 0.3579, 0.8289], ["O", 0.328, 0.3184, 0.3425], ["O", 0.0815, 0.6158, 0.3968], ["Hf", 0.0773, 0.4439, 0.3413], ["Hf", 0.8943, 0.709, 0.1323], ["N", 0.6689, 0.7286, 0.6087], ["Si", 0.6986, 0.278, 0.3616], ["O", 0.5326, 0.9324, 0.5494], ["N", 0.6489, 0.154, 0.3014], ["O", 0.0495, 0.635, 0.1398], ["Si", 0.2012, 0.073, 0.9457], ["Hf", 0.3572, 0.4505, 0.762], ["O", 0.803, 0.2746, 0.4594], ["O", 0.1525, 0.2149, 0.1739], ["Hf", 0.2467, 0.2655, 0.5005], ["Hf", 0.4552, 0.0143, 0.0865], ["Si", 0.1902, 0.6134, 0.1526], ["Si", 0.5288, 0.9823, 0.6871], ["O", 0.3864, 0.3457, 0.5938], ["Hf", 0.6521, 0.3979, 0.7315], ["N", 0.5822, 0.7784, 0.366], ["O", 0.8044, 0.5263, 0.1159], ["Si", 0.8716, 0.3677, 0.5413], ["Si", 0.9694, 0.7081, 0.4061], ["Hf", 0.9853, 0.3859, 0.7904], ["O", 0.2208, 0.1817, 0.6488], ["Si", 0.7202, 0.0359, 0.2479], ["O", 0.2944, 0.0107, 0.0351], ["N", 0.2522, 0.9647, 0.579], ["O", 0.9605, 0.3061, 0.6353], ["O", 0.4466, 0.3739, 0.1843], ["O", 0.5681, 0.3253, 0.413], ["O", 0.5095, 0.5052, 0.6659], ["O", 0.9632, 0.3984, 0.2221], ["O", 0.6076, 0.2682, 0.629], ["N", 0.4306, 0.1646, 0.4739], ["O", 0.6579, 0.4026, 0.9892], ["O", 0.3102, 0.8449, 0.3943], ["O", 0.4159, 0.0627, 0.7126], ["O", 0.1857, 0.4337, 0.4911], ["O", 0.7333, 0.3699, 0.2622], ["Si", 0.9499, 0.9402, 0.3154], ["O", 0.9398, 0.879, 0.184], ["O", 0.4534, 0.7203, 0.5429], ["Si", 0.576, 0.857, 0.9037], ["O", 0.8802, 0.7597, 0.7538], ["O", 0.5731, 0.71, 0.9028], ["O", 0.9292, 0.6714, 0.5368], ["O", 0.5865, 0.0033, 0.9444], ["O", 0.0705, 0.0578, 0.9936], ["O", 0.72, 0.8547, 0.8932], ["O", 0.8119, 0.9751, 0.3441], ["O", 0.8299, 0.6632, 0.9566], ["O", 0.2484, 0.6401, 0.0272], ["O", 0.1818, 0.6925, 0.6066], ["O", 0.4606, 0.8551, 0.9921], ["O", 0.5185, 0.8646, 0.7662], ["Hf", 0.8125, 0.6343, 0.6574], ["Hf", 0.4695, 0.2101, 0.2817], ["O", 0.3846, 0.6156, 0.8197], ["N", 0.216, 0.4696, 0.1974], ["O", 0.0183, 0.0603, 0.2872], ["N", 0.8139, 0.3551, 0.8276], ["Hf", 0.1833, 0.333, 0.0451], ["O", 0.9347, 0.8378, 0.9755], ["Hf", 0.1799, 0.8283, 0.5078], ["Hf", 0.6791, 0.5788, 0.9907], ["Si", 0.3482, 0.4364, 0.269], ["Hf", 0.5335, 0.6631, 0.7143], ["N", 0.0192, 0.8477, 0.4111], ["O", 0.7941, 0.0652, 0.1339], ["O", 0.6204, 0.9367, 0.1971], ["O", 0.4072, 0.5345, 0.3463], ["Hf", 0.4086, 0.6797, 0.9932], ["O", 0.2326, 0.2059, 0.9404], ["O", 0.0876, 0.2679, 0.3862], ["Si", 0.6891, 0.0726, 0.8705], ["Si", 0.8339, 0.3991, 0.1682], ["O", 0.4201, 0.0432, 0.2608]]}, "run_times": ["r²SCAN and HSE06 on the channel's crystal in our DFT code (8 atoms): 8 s on 16 vCPUs (Intel Xeon).", "melt, quench and vibrations of the glass with PET-MAD, 6 runs (110 atoms): 925 to 1,493 s each on 4 vCPUs (Intel Xeon).", "r²SCAN relaxation of the glass in our DFT code, 6 runs (110 atoms): 160 to 501 s each on 16 vCPUs (AMD EPYC).", "levels of the glass in our DFT code, once with HSE06 and twice with dielectric-dependent PBE0, 6 runs (110 atoms): 530 to 707 s each on 16 vCPUs (AMD EPYC, Intel Xeon).", "melt and quench of the insulator on the channel with PET-MAD, 10 runs (284 atoms): 623 to 2,651 s each on 16 vCPUs (AMD EPYC, Intel Xeon).", "r²SCAN relaxation of the stack in our DFT code, 10 runs (380 atoms): 234 to 429 s each on 16 vCPUs (AMD EPYC, Intel Xeon)."]}